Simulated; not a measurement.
{"formula": "LaPdBi", "space_group": "F-43m", "property": "the elastic constants, and the bulk, shear and Young's moduli", "method": {"name": "small strains, starting from the crystal as relaxed in MS2", "program": "VASP 6.6.1", "run_in": "MS2", "as_run": ["VASP strained the relaxed crystal, in MS2."], "in_general": "The cell is strained slightly along each independent direction, its atoms are relaxed, and the elastic constants are read from the stresses, in the ground state's own method and magnetic order. The moduli are Hill's means for a dense polycrystal at 0 K. They say how a perfect crystal gives at first, and nothing of when it yields or breaks. Our DFT code, VASP or ABINIT gives the forces and stresses, and our own scripts fit the constants to them. Outside our DFT code they also relax the atoms, and they correct VASP's stress for its cutoff."}, "notes": ["VASP strained the relaxed crystal, in MS2."], "values": {"bulk_modulus_in_GPa": 79, "shear_modulus_in_GPa": 38, "Young's_modulus_in_GPa": 97}, "structure": {"cell": {"a": 6.856}, "sites": [["La", "4a", 0, 0, 0], ["Pd", "4c", 0.25, 0.25, 0.25], ["Bi", "4b", 0.5, 0.5, 0.5]], "relaxed_in": "MS2", "starting_structure": "a calculated one from the Materials Project"}, "notes_on_the_results": {"notes": ["Elastic constants in GPa (atoms relaxed under strains of about 1%): C₁₁ = 143, C₁₂ = 47.7, C₄₄ = 32.0.", "A polycrystal, by Hill's mean: bulk modulus 79.4 GPa, shear modulus 37.5 GPa, Young's modulus 97.3 GPa, Poisson's ratio 0.30."]}, "run_times": {"this_calculation": ["The learned potential PET-OMat, finite-difference Hessian to precondition DFT's relaxation, 2 runs (3 atoms): 9 to 10 s each on 4 vCPUs (AMD EPYC).", "VASP, MS2 relaxation in a fixed cell for the elastic constants, 2 runs (3 atoms, 15×15×15 k-mesh, 2 steps): 9.9 to 10 min each on 16 vCPUs (AMD EPYC).", "Together these used 5.3 vCPU-hours."]}}